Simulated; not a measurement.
{"formula": "La8MgCo2", "space_group": "C2/m", "property": "plasma frequency and Fermi velocity", "method": {"name": "r²SCAN", "program": "The DFT code and BoltzTraP2 26.3.1", "known_error": "In our tests on 28 metals, its plasma frequencies missed the measured ones by 13% in the median and were mostly too high, most of all in the magnets Fe and FeSn, at 1.7 and 2.6 times the measured."}, "notes": ["BoltzTraP2 interpolated the bands from 1271 irreducible k-points. The sums over the Fermi surface are at 300 K, without spin–orbit coupling. The plasma frequency is Drude's, unscreened. All electrons are taken to have one mean free path λ, which isn't calculated. Correlations that make electrons heavier are left out.", "These are the figures of the magnetic order that is given, and can change much with that order.", "The remaining notes are on the crystal's structure and ground state.", "r²SCAN puts the magnetic metals Cr, Fe and Co too low in energy beside many of their compounds, so one that has been made can seem unstable, most of all where that element is among its competing phases."], "caution": "The crystal's structure or ground state is in some doubt; see the notes after the results.", "structure": {"cell": {"a": 13.132, "b": 8.006, "c": 6.665, "beta": 93.54}, "sites": [["La", "4i", 0.1148, 0, 0.5655], ["La", "4i", 0.4026, 0, 0.2942], ["La", "8j", 0.1628, 0.2785, 0.1856], ["Mg", "2a", 0, 0, 0], ["Co", "4i", 0.2188, 0, 0.9793]], "relaxed_in": "r²SCAN", "starting_structure": "a calculated one from the Alexandria database"}, "values": {"plasma_frequency_eV": 2.18, "rms_fermi_velocity_1e5_m_per_s": 2.45, "resistivity_times_mean_free_path_1e-16_ohm_m2": 28.2, "lowest_plasma_frequency_eV": 1.86, "highest_plasma_frequency_eV": 2.6, "resistivity_times_mean_free_path_along_best_axis_1e-16_ohm_m2": 21.4, "resistivity_times_mean_free_path_along_worst_axis_1e-16_ohm_m2": 36.6, "spin_polarisation_of_current_percent": 3}, "ground_state": {"method": "r²SCAN", "program": "dft", "energy_above_hull_meV_per_atom": 84, "magnetic_order": "ferromagnetic", "kind_of_order_is_decided_in_this_method": false}, "notes_on_the_results": {"notes": ["The plasma frequency is 2.60 eV at 2° from a, 2.01 at 2° from the normal to the ab plane and 1.86 along b, with a root mean square of 2.18.", "The resistivity times λ is 21.4 × 10⁻¹⁶ Ω m² at 8° from a, 30.8 at 8° from the normal to the ab plane and 36.6 along b, with a harmonic mean of 28.2.", "The mean plasma frequency is 1.56 eV for the majority spin and 1.52 eV for the minority spin, which add in squares. In these sums the two spins have 0.50 and 0.47 states per eV and atom, with root-mean-square velocities of 2.43 and 2.46 × 10⁵ m/s. With one relaxation time, the current's spin polarisation is 3%, in favour of the majority spin.", "The remaining notes are on the crystal's structure and ground state.", "The magnetic order is undecided, since the lowest states are too close to rank with confidence. DFT often gives a metal weak moments that the real one lacks, so this one's may not be real."]}, "run_times": {"this_property": ["r²SCAN single point with band energies, 8 runs (11 atoms, 256 k-points, spin-polarised): from 61 s (bands at 171 k-points) to 2.7 min (bands at 635 k-points) on 16 vCPUs (AMD EPYC), summing to 13 min.", "BoltzTraP2, band interpolation and Boltzmann transport, 4 runs (11 atoms, 16 bands): from 3 s (67 irreducible k-points) to 8 s (1,271 irreducible k-points) on 4 vCPUs (Intel Xeon), summing to 19 s.", "Together these used 3.6 vCPU-hours."]}}